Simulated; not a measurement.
{"formula": "BaP2TeO8", "space_group": "C2/m", "property": "effective masses", "method": {"name": "r²SCAN without spin–orbit coupling or phonons, as the bare bands' conductivity masses, averaged over each edge's carriers at 300 K", "program": "The DFT code and BoltzTraP2 26.3.1", "known_error": "In our tests against HSE06 with spin–orbit coupling, r²SCAN's mean masses were 8% off for the electrons of 12 semiconductors and 13% off for the holes of nine, which were mostly too light."}, "notes": ["A carrier's mass is the harmonic mean over directions.", "The distance to the next band is the least at one k-point, among the states within 0.1 eV of the edge.", "Spin–orbit coupling on its heavy atoms can change the masses markedly.", "Values are capped at 50 mₑ. A heavier mass is only rough, and the interpolation's noise can make it far too light.", "Coordinates of k are in the reciprocal axes of the conventional cell.", "The remaining notes are on the crystal's structure and ground state.", "The gap in r²SCAN is typically 20 to 30% too narrow, by our tests.", "With spin–orbit coupling a gap in r²SCAN is usually too narrow, so it needn't be nearer the real one than the gap without."], "values": {"electron_mass_mₑ": 2.0, "electron_masses_by_direction_mₑ": {"along b": 1.2, "at 14° from c": 1.8, "at 14° from the normal to the bc plane": 5.7}, "electron_density_of_states_mass_mₑ": 3.3, "effective_density_of_conduction_states_at_300_K_per_cm3": 1.5e+20, "conduction_bottom_at": "zone-boundary point k = (0.5, 0.5, −0.5)", "distance_to_the_next_conduction_band_eV": 0.94, "hole_mass_mₑ": 2.9, "hole_masses_by_direction_mₑ": {"along b": 1.4, "along a": 3.3, "normal to the ab plane": "over 50"}, "hole_density_of_states_mass_mₑ": 7.5, "effective_density_of_valence_states_at_300_K_per_cm3": 5.1e+20, "valence_top_at": "near k = (0, 0.4, 0.5)", "distance_to_the_next_valence_band_eV": 1.13}, "structure": {"cell": {"a": 8.267, "b": 5.357, "c": 8.134, "beta": 94.53}, "sites": [["Ba", "2a", 0, 0, 0], ["P", "4i", 0.3751, 0, 0.7181], ["Te", "2c", 0, 0, 0.5], ["O", "4i", 0.2522, 0, 0.5657], ["O", "4i", 0.3077, 0, 0.8853], ["O", "8j", 0.0164, 0.2635, 0.2957]], "relaxed_in": "r²SCAN", "starting_structure": "a calculated one from the Open Quantum Materials Database"}, "ground_state": {"method": "r²SCAN", "program": "dft", "energy_above_hull_meV_per_atom": 49, "magnetic_order": "none"}, "notes_on_the_results": {"notes": ["Holes, whose edge lies at a point near k = (0, 0.4, 0.5): 1.40 mₑ along b, 3.32 along a and 53 normal to the ab plane, with a harmonic mean of 2.90. Their density-of-states mass, with all bands and valleys, is 7.49 mₑ. At the edge's own wavevector, the next band lies 1.51 eV lower. Among the states within 0.1 eV of the edge, that vertical distance falls to about 1.13 eV."]}, "run_times": {"this_property": ["r²SCAN single point with band energies, 2 runs (12 atoms, 48 k-points): 8 s (bands at 1 k-point) and 17 s (bands at 82 k-points) on 4 vCPUs (AMD EPYC).", "r²SCAN single point with band energies, 4 runs (12 atoms, 48 k-points): from 10 s (bands at 260 k-points) to 17 s (bands at 293 k-points) on 16 vCPUs (AMD EPYC), summing to 51 s.", "BoltzTraP2, band interpolation and Boltzmann transport (12 atoms, 3 bands, 599 irreducible k-points): 5 s on 4 vCPUs (Intel Xeon).", "Together these used 16 vCPU-minutes."]}}